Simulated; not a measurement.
{"material": "NiAl(110) on ScN(001) (rock salt structure)", "family": "metal films on covalent crystals", "design": {"metal": "NiAl(110)", "substrate": "ScN(001)"}, "interface": "NiAl(110) on ScN(001) (rock salt structure)", "metal_structure": "caesium chloride", "model": "A clean film on a clean face, at 0 K. It is strained to a common cell with at least six of its atoms to a layer, and never to a smaller one or a multiple of that, even where the two lattices match, so it usually meets the face at many different sites. The work of adhesion is the work to part them, or twice the metal's surface energy if that is less. The contact angle follows from it by the Young–Dupré equation.", "method": "r²SCAN+rVV10 with PAW at 450 eV, in the DFT code. The learned potential PET-MAD searched for the face's reconstruction and the film's placing, and DFT relaxed the lowest that it found, with the ceramic's lower half held and the film's outer layers rigid. There is no dipole correction. Each material's crystal and surface energy, and an insulator's band edges, were calculated once beforehand, and aren't among this design's timed runs.", "check_against_measurements": {"summary": "This method failed its check. The work of adhesion was compared with published wetting, mostly read at second hand. Nearly all is of liquid drops, whose works were divided by 0.78, the median ratio of the liquids' measured tensions to the calculated surface energies. On 27 pairs, changes were 0.65 J/m² off, where 0.45 was allowed and predicting none gives 0.61, and the values were 0.7 J/m² too high on average, perhaps because the measured faces were oxidised. Changes of metal on one crystal were 0.44 off, against 0.70, and changes of crystal 0.92, against 0.36. The angle was not scored, and the height and the barrier are unchecked. Only six of the listed crystals were compared, and no film of Sb, Bi or a compound.", "properties": {}}, "warnings": ["A barrier below about 1 eV may be no barrier at all, since r²SCAN's Fermi level stops near its own conduction edge, which lies up to 0.8 eV below HSE06's.", "The film is perfectly ordered, and none of its elements is let gather at a face. Its contact angle is only formal."], "caution": "Some of these results are doubtful; see the notes after them.", "work_of_adhesion_J_per_m2": 1.44, "work_to_part_J_per_m2": 1.44, "work_to_part_before_sides_relax_J_per_m2": 2.4, "work_to_part_by_PET_MAD_J_per_m2": 1.01, "given_back_as_sides_relax_J_per_m2": {"film": 0.84, "ceramic": 0.12}, "contact_angle_degrees": 106, "metal_surface_energy_J_per_m2": 2.0, "ceramic_surface_energy_mean_of_both_faces_J_per_m2": 1.58, "first_layer_above_highest_ceramic_atom_angstrom": 2.34, "first_layer_to_nearest_ceramic_atom": {"Al–Sc": {"least_angstrom": 2.79, "mean_angstrom": 2.87, "film_atoms": 8, "film_atoms_near_the_least": 8, "near_means_within_angstrom": 0.35}, "Al–N": {"least_angstrom": 2.0, "mean_angstrom": 2.63, "film_atoms": 8, "film_atoms_near_the_least": 4, "near_means_within_angstrom": 0.35}, "Ni–Sc": {"least_angstrom": 2.72, "mean_angstrom": 2.82, "film_atoms": 8, "film_atoms_near_the_least": 8, "near_means_within_angstrom": 0.35}, "Ni–N": {"least_angstrom": 2.01, "mean_angstrom": 2.8, "film_atoms": 8, "film_atoms_near_the_least": 3, "near_means_within_angstrom": 0.35}}, "in_the_top_angstrom_of_a_cell_of_the_bare_face": "1 N and 1 Sc", "area_angstrom2": 90.7, "film_principal_strains": [0.0205, -0.0379], "angle_as_laid_between_film_shortest_in_plane_bond_and_face_shortest_repeat_degrees": 24.4, "k_mesh": [4, 2, 1], "electron_barrier_with_HSE06_edges_eV": -0.15, "ceramic_HSE06_gap_on_its_mesh_eV": 0.91, "barrier_range_over_the_middle_atoms_eV": 0.37, "barrier_definition": "The bulk's HSE06 conduction edge, lined up on the electrostatic potential at the slab's middle atoms, less the slab's r²SCAN+rVV10 Fermi level. The range is the span of those atoms' line-ups. That span is between single sites of a thin, relaxed slab, and isn't the mean's error. In 173 test designs the innermost atoms alone moved the mean by at most about 0.25 eV.", "bulk_HSE06_and_r2SCAN_edges_seconds_on_16_CPUs": 4, "crystals": ["ScN is indexed in Fm-3m, with a = 4.489 Å, as DFT relaxed it. It started from the Crystallography Open Database's entry 1539297, which PET-MAD relaxed first.", "NiAl is indexed in Pm-3m, with a = 2.857 Å, as DFT relaxed it. It started from the Crystallography Open Database's entry 9008802, which PET-MAD relaxed first."], "structure_relaxed_by_PET_MAD": {"cell_angstrom": [[3.174, 6.349, 0.0], [-12.697, 3.174, 0.0], [0.0, 0.0, 26.349]], "elements": ["Sc", "Sc", "Sc", "Sc", "Sc", "Sc", "Sc", "Sc", "Sc", "N", "N", "N", "N", "N", "N", "N", "N", "N", "Sc", "Sc", "Sc", "Sc", "Sc", "Sc", "Sc", "Sc", "Sc", "N", "N", "N", "N", "N", "N", "N", "N", "N", "Sc", "Sc", "Sc", "Sc", "Sc", "Sc", "Sc", "Sc", "Sc", "N", "N", "N", "N", "N", "N", "N", "N", "N", "Sc", "Sc", "Sc", "Sc", "Sc", "Sc", "Sc", "Sc", "Sc", "N", "N", "N", "N", "N", "N", "N", "N", "N", "Al", "Al", "Al", "Al", "Al", "Al", "Al", "Al", "Ni", "Ni", "Ni", "Ni", "Ni", "Ni", "Ni", "Ni", "Al", "Al", "Al", "Al", "Al", "Al", "Al", "Al", "Ni", "Ni", "Ni", "Ni", "Ni", "Ni", "Ni", "Ni", "Al", "Al", "Al", "Al", "Al", "Al", "Al", "Al", "Ni", "Ni", "Ni", "Ni", "Ni", "Ni", "Ni", "Ni", "Al", "Al", "Al", "Al", "Al", "Al", "Al", "Al", "Ni", "Ni", "Ni", "Ni", "Ni", "Ni", "Ni", "Ni"], "positions_angstrom": [[-7.936, 4.761, 5.506], [-7.936, 7.936, 5.506], [-4.761, 4.761, 5.506], [-4.761, 7.936, 5.506], [-1.587, 4.761, 5.506], [-4.761, 1.587, 5.506], [-11.11, 4.761, 5.506], [1.587, 4.761, 5.506], [-1.587, 1.587, 5.506], [-9.523, 3.175, 5.5], [-9.523, 6.349, 5.5], [-6.349, 3.175, 5.5], [-6.349, 6.349, 5.5], [-3.174, 3.175, 5.5], [-3.174, 6.349, 5.5], [-0.0, 0.0, 5.5], [-0.0, 3.175, 5.5], [-0.0, 6.349, 5.5], [-9.523, 3.174, 7.69], [-9.523, 6.349, 7.69], [-6.349, 3.174, 7.69], [-6.349, 6.349, 7.69], [-3.174, 3.174, 7.69], [-3.174, 6.349, 7.69], [0.0, 0.0, 7.69], [0.0, 3.174, 7.69], [0.0, 6.349, 7.69], [-7.936, 4.762, 7.69], [-7.936, 7.936, 7.69], [-4.762, 4.762, 7.69], [-4.762, 7.936, 7.69], [-1.587, 4.762, 7.69], [-4.762, 1.587, 7.69], [-11.11, 4.762, 7.69], [1.587, 4.762, 7.69], [-1.587, 1.587, 7.69], [-7.94, 4.78, 9.966], [-7.931, 7.918, 9.966], [-4.76, 4.78, 9.91], [-4.761, 7.96, 9.941], [-1.587, 4.763, 9.907], [-4.752, 1.588, 9.918], [-11.11, 4.738, 9.942], [1.585, 4.746, 9.91], [-1.597, 1.588, 9.918], [-9.523, 3.175, 9.984], [-9.524, 6.329, 9.973], [-6.351, 3.185, 9.941], [-6.348, 6.37, 9.974], [-3.168, 3.171, 9.935], [-3.167, 6.367, 9.922], [0.001, -0.008, 9.94], [-0.008, 3.159, 9.923], [-0.007, 6.355, 9.935], [-9.523, 3.173, 12.216], [-9.615, 6.376, 12.219], [-6.248, 3.197, 12.112], [-6.258, 6.321, 12.221], [-3.17, 3.197, 12.128], [-3.128, 6.341, 12.088], [-12.801, 3.152, 12.109], [-0.048, 3.186, 12.086], [-0.005, 6.331, 12.128], [-7.91, 4.786, 12.227], [-7.963, 7.913, 12.226], [-4.731, 4.775, 12.05], [-4.705, 7.994, 12.214], [-1.587, 4.762, 12.105], [-4.76, 1.572, 12.146], [-11.167, 4.706, 12.208], [1.558, 4.751, 12.051], [-1.588, 1.604, 12.147], [0.178, 6.555, 14.922], [-0.191, 9.312, 14.921], [-4.456, 8.225, 14.22], [-0.674, 11.997, 14.797], [-4.678, 11.175, 14.218], [-8.239, 10.828, 14.207], [-4.853, 14.224, 14.217], [3.828, 10.216, 14.804], [2.452, 5.607, 14.805], [1.929, 8.206, 14.28], [-1.94, 7.657, 14.289], [1.582, 11.113, 14.201], [-2.47, 10.252, 14.809], [-6.354, 9.523, 14.984], [-2.93, 12.944, 14.978], [-6.602, 12.45, 14.978], [2.218, 7.022, 16.712], [1.807, 9.735, 16.669], [-2.24, 8.839, 16.713], [1.344, 12.477, 16.661], [-2.609, 11.616, 16.849], [-6.549, 10.939, 16.85], [-6.17, 8.102, 16.849], [-6.937, 13.772, 16.85], [3.554, 11.524, 16.863], [-0.013, 7.93, 16.885], [-4.011, 7.11, 16.771], [-0.405, 10.686, 16.863], [-4.399, 9.887, 16.732], [-8.32, 9.149, 16.731], [-4.771, 12.695, 16.792], [3.987, 8.75, 16.773], [0.188, 6.542, 18.829], [-0.209, 9.32, 18.829], [-4.177, 8.526, 18.829], [-0.606, 12.098, 18.829], [-4.574, 11.304, 18.829], [-8.542, 10.51, 18.829], [-4.971, 14.081, 18.829], [3.759, 10.114, 18.829], [2.37, 5.55, 18.829], [1.973, 8.328, 18.829], [-1.995, 7.534, 18.829], [1.576, 11.106, 18.829], [-2.392, 10.312, 18.829], [-6.36, 9.518, 18.829], [-2.788, 13.09, 18.829], [-6.756, 12.296, 18.829], [2.172, 6.939, 20.849], [1.775, 9.717, 20.849], [-2.193, 8.923, 20.849], [1.378, 12.494, 20.849], [-2.59, 11.701, 20.849], [-6.558, 10.907, 20.849], [-6.161, 8.13, 20.849], [-6.955, 13.685, 20.849], [3.56, 11.502, 20.849], [-0.011, 7.931, 20.849], [-3.979, 7.138, 20.849], [-0.408, 10.709, 20.849], [-4.376, 9.915, 20.849], [-8.344, 9.122, 20.849], [-4.772, 12.693, 20.849], [3.957, 8.725, 20.849]]}, "structure_relaxed_by_DFT": {"cell_angstrom": [[3.174, 6.349, 0.0], [-12.697, 3.174, 0.0], [0.0, 0.0, 26.349]], "elements": ["Sc", "Sc", "Sc", "Sc", "Sc", "Sc", "Sc", "Sc", "Sc", "N", "N", "N", "N", "N", "N", "N", "N", "N", "Sc", "Sc", "Sc", "Sc", "Sc", "Sc", "Sc", "Sc", "Sc", "N", "N", "N", "N", "N", "N", "N", "N", "N", "Sc", "Sc", "Sc", "Sc", "Sc", "Sc", "Sc", "Sc", "Sc", "N", "N", "N", "N", "N", "N", "N", "N", "N", "Sc", "Sc", "Sc", "Sc", "Sc", "Sc", "Sc", "Sc", "Sc", "N", "N", "N", "N", "N", "N", "N", "N", "N", "Al", "Al", "Al", "Al", "Al", "Al", "Al", "Al", "Ni", "Ni", "Ni", "Ni", "Ni", "Ni", "Ni", "Ni", "Al", "Al", "Al", "Al", "Al", "Al", "Al", "Al", "Ni", "Ni", "Ni", "Ni", "Ni", "Ni", "Ni", "Ni", "Al", "Al", "Al", "Al", "Al", "Al", "Al", "Al", "Ni", "Ni", "Ni", "Ni", "Ni", "Ni", "Ni", "Ni", "Al", "Al", "Al", "Al", "Al", "Al", "Al", "Al", "Ni", "Ni", "Ni", "Ni", "Ni", "Ni", "Ni", "Ni"], "positions_angstrom": [[-7.936, 4.761, 5.506], [-7.936, 7.936, 5.506], [-4.761, 4.761, 5.506], [-4.761, 7.936, 5.506], [-1.587, 4.761, 5.506], [-4.761, 1.587, 5.506], [-11.11, 4.761, 5.506], [1.587, 4.761, 5.506], [-1.587, 1.587, 5.506], [-9.523, 3.175, 5.5], [-9.523, 6.349, 5.5], [-6.349, 3.175, 5.5], [-6.349, 6.349, 5.5], [-3.174, 3.175, 5.5], [-3.174, 6.349, 5.5], [-0.0, 0.0, 5.5], [-0.0, 3.175, 5.5], [-0.0, 6.349, 5.5], [-9.523, 3.174, 7.69], [-9.523, 6.349, 7.69], [-6.349, 3.174, 7.69], [-6.349, 6.349, 7.69], [-3.174, 3.174, 7.69], [-3.174, 6.349, 7.69], [0.0, 0.0, 7.69], [0.0, 3.174, 7.69], [0.0, 6.349, 7.69], [-7.936, 4.762, 7.69], [-7.936, 7.936, 7.69], [-4.762, 4.762, 7.69], [-4.762, 7.936, 7.69], [-1.587, 4.762, 7.69], [-4.762, 1.587, 7.69], [-11.11, 4.762, 7.69], [1.587, 4.762, 7.69], [-1.587, 1.587, 7.69], [-7.943, 4.78, 9.976], [-7.929, 7.917, 9.975], [-4.759, 4.777, 9.91], [-4.761, 7.96, 9.95], [-1.587, 4.762, 9.914], [-4.75, 1.587, 9.922], [-11.111, 4.738, 9.949], [1.584, 4.746, 9.91], [-1.599, 1.587, 9.922], [-9.523, 3.174, 9.997], [-9.523, 6.325, 9.976], [-6.35, 3.185, 9.946], [-6.349, 6.372, 9.976], [-3.168, 3.17, 9.931], [-3.168, 6.363, 9.928], [0.0, -0.011, 9.945], [-0.007, 3.16, 9.928], [-0.007, 6.353, 9.931], [-9.524, 3.174, 12.243], [-9.61, 6.374, 12.234], [-6.261, 3.206, 12.119], [-6.262, 6.323, 12.235], [-3.182, 3.193, 12.138], [-3.138, 6.34, 12.091], [-12.786, 3.142, 12.118], [-0.037, 3.183, 12.091], [0.007, 6.33, 12.138], [-7.905, 4.785, 12.25], [-7.969, 7.911, 12.25], [-4.736, 4.783, 12.052], [-4.696, 8.0, 12.231], [-1.588, 4.761, 12.11], [-4.764, 1.575, 12.144], [-11.177, 4.696, 12.231], [1.561, 4.74, 12.052], [-1.585, 1.599, 12.144], [0.15, 6.533, 14.92], [-0.156, 9.334, 14.92], [-4.42, 8.234, 14.259], [-0.65, 11.993, 14.812], [-4.67, 11.191, 14.249], [-8.282, 10.809, 14.258], [-4.858, 14.202, 14.249], [3.815, 10.22, 14.814], [2.45, 5.597, 14.805], [1.859, 8.135, 14.163], [-1.864, 7.733, 14.166], [1.584, 11.109, 14.119], [-2.458, 10.268, 14.808], [-6.351, 9.522, 14.962], [-2.901, 12.944, 14.962], [-6.628, 12.448, 14.962], [2.227, 7.05, 16.662], [1.815, 9.749, 16.659], [-2.236, 8.815, 16.663], [1.35, 12.465, 16.657], [-2.622, 11.612, 16.826], [-6.534, 10.937, 16.816], [-6.173, 8.104, 16.816], [-6.911, 13.778, 16.826], [3.596, 11.54, 16.866], [-0.006, 7.933, 16.877], [-4.026, 7.094, 16.785], [-0.432, 10.675, 16.866], [-4.393, 9.87, 16.708], [-8.313, 9.171, 16.706], [-4.766, 12.695, 16.777], [4.016, 8.771, 16.786], [0.193, 6.544, 18.805], [-0.204, 9.322, 18.805], [-4.172, 8.528, 18.805], [-0.601, 12.099, 18.805], [-4.569, 11.306, 18.805], [-8.537, 10.512, 18.805], [-4.966, 14.083, 18.805], [3.764, 10.115, 18.805], [2.375, 5.552, 18.805], [1.978, 8.33, 18.805], [-1.99, 7.536, 18.805], [1.582, 11.107, 18.805], [-2.386, 10.314, 18.805], [-6.354, 9.52, 18.805], [-2.783, 13.091, 18.805], [-6.751, 12.298, 18.805], [2.177, 6.941, 20.826], [1.78, 9.718, 20.826], [-2.188, 8.925, 20.826], [1.383, 12.496, 20.826], [-2.585, 11.702, 20.826], [-6.553, 10.909, 20.826], [-6.156, 8.131, 20.826], [-6.949, 13.686, 20.826], [3.566, 11.504, 20.826], [-0.006, 7.933, 20.826], [-3.974, 7.139, 20.826], [-0.402, 10.71, 20.826], [-4.37, 9.917, 20.826], [-8.338, 9.123, 20.826], [-4.767, 12.694, 20.826], [3.962, 8.726, 20.826]]}, "notes_on_the_results": {"known_limit": "The size of a negative barrier is unsure. Such a value says only that this method finds no barrier, with r²SCAN+rVV10's Fermi level above even HSE06's bulk conduction edge. Electrons can then enter the ceramic and bend its bands over 1 to 3 nm, so the value depends on the depth at which it's read, which here is the middle of a thin slab. On TiO₂ and titanates, and less so on NaTaO₃ and WO₃, a negative value may come more from the line-up than from bending, as it depends on which atoms place the edge. Which atoms place the edge correctly wasn't established.", "warnings": ["With so narrow a gap in HSE06, the slab probably has next to none in r²SCAN, so the barrier means little."]}, "run_times": ["search of a film's placings with PET-MAD (136 atoms): 71 s on 16 vCPUs (Intel Xeon).", "r²SCAN+rVV10 relaxation of a slab, 5 runs (64 to 136 atoms): 36 to 593 s each on 16 vCPUs (AMD EPYC, Intel Xeon).", "r²SCAN+rVV10 levels of a slab (136 atoms): 74 s on 16 vCPUs (AMD EPYC)."]}